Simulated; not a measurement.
{"formula": "AgSbF6", "space_group": "Ia-3", "property": "point defect", "of": {"defect": "F vacancy"}, "method": {"name": "DD-RSH-CAM supercell at one k-point, with the atoms held where r²SCAN left them after a search in PBEsol, and corrected for its size", "program": "Our DFT code for the hybrid's energies, with VASP 6.6.1 for the search and the defect's orbitals, our DFT code for the band gap and the permittivities, and pydefect 0.10.1 for the correction", "known_error": "Seven anion vacancies' levels were 0.2 eV from measured ones on average. Those checks against measurement, and any on this hybrid's levels in the notes, took its energies from VASP, and weren't repeated with our DFT code's, which are used here."}, "notes": ["In our tests on seven alkali halides, DD-RSH-CAM's gap was within 0.45 eV of the measured one in five, and 0.8 and 1.3 eV too wide in the two fluorides. So this gap may be too wide, and levels may lie nearer one edge or both than is given.", "The remaining notes are on the crystal's structure and ground state.", "r²SCAN puts Cu's and Ag's filled d levels too high, so such a compound's gap is typically 1 to 2 eV too narrow, and can close.", "With spin–orbit coupling a gap in r²SCAN is usually too narrow, so it needn't be nearer the real one than the gap without."], "caution": "Some of these results are doubtful; see the notes after them.", "values": {"host_band_gap_eV": 7.34, "stable_charges": [1, 0, -1], "transition_levels": [{"charges": "+1/0", "above_valence_band_eV": 4.4, "below_conduction_band_eV": 2.94}, {"charges": "0/-1", "above_valence_band_eV": 4.75, "below_conduction_band_eV": 2.59}]}, "structure": {"cell": {"a": 9.72}, "sites": [["Ag", "8a", 0, 0, 0], ["Sb", "8b", 0.25, 0.25, 0.25], ["F", "48e", 0.1039, 0.1361, 0.3118]], "relaxed_in": "r²SCAN", "starting_structure": "a measured one from the Crystallography Open Database"}, "ground_state": {"method": "r²SCAN", "program": "our DFT code", "energy_above_hull_meV_per_atom": 0, "magnetic_order": "none"}, "notes_on_the_results": {"notes": ["Charges from +1 to −1 were calculated, in a supercell of 64 atoms whose images lie 9.7 Å apart. There, at one mean-value k-point, away from Γ, VASP relaxed five defect structures with PBEsol, and then, with r²SCAN, the best at each charge that the defect held. A relaxation stops, often at its first step in the second functional, once it is predicted to gain under 4 meV more in the first or 8 meV in the second, and that gain is counted. One that runs out of steps may have up to 50 meV left. The size correction (after Kumagai and Oba) uses a static permittivity taken as 10.2. In our DFT code's perturbation theory with r²SCAN a polar vibration is too near zero in frequency to fix the permittivity, and that vibration is taken as real and very soft.", "VASP then ran DD-RSH-CAM on three of the defect's structures and on the perfect cell, with the atoms held. Those are the states that were stable in r²SCAN or might become so, and the hybrid hasn't tested any other charge. The valence-band top is the perfect cell's highest level, moved by r²SCAN's step from its k-point to the true top, and the gap of 7.3 eV is DD-RSH-CAM's by our DFT code. These values leave out spin–orbit coupling, which narrows the ground state's gap by 0.15 eV. DD-RSH-CAM's share of exact exchange falls from 100% at short range to 41% at long range, which is the inverse of the crystal's electronic permittivity, and is half way between at 0.3 Å. Our DFT code then ran each of VASP's DD-RSH-CAM supercells again, with its own PAW files, starting from VASP's spins, and sought no other spin. The hybrid's energies and forces, the potentials for its size corrections and the perfect cell's levels are all our DFT code's. VASP's runs give only the shapes and heights of the defect's orbitals, which decide whether a state counts, and the atoms' shares of the spin.", "As the Fermi level rises through the gap, the defect's charge goes from +1 to 0, then −1. (+1/0) lies 4.40 eV above the valence-band top and 2.94 eV below the conduction-band bottom. (0/−1) lies 4.75 eV above the valence-band top and 2.59 eV below the conduction-band bottom.", "Counting from the valence-band top, the study from r²SCAN's energies, in HSE06's gap of 3.7 eV, has (+1/0) at 1.62 eV; (0/−1) at 2.13 eV. That puts (+1/0) 2.11 eV and (0/−1) 1.60 eV below HSE06's conduction-band bottom.", "At a charge of +1, its nearest Sb (at first 1.90 Å away) moves about 0.35 Å outwards. At a charge of 0, with one unpaired electron and 43% of the atoms' spin on one Sb, its nearest Sb (at first 1.90 Å away) moves about 0.1 Å outwards. At a charge of −1, its nearest Sb (at first 1.90 Å away) moves about 0.2 Å inwards.", "At a charge of 0, DD-RSH-CAM leaves a force of 2.0 eV/Å, net of any in the perfect cell, on an atom, so that state might gain up to some tenths of an eV by relaxing.", "The remaining notes are on the crystal's structure and ground state.", "Learned potentials relaxed some other structures of this formula and put them higher, and DFT didn't calculate them, so one may still be lower.", "The ground state's band edges weren't searched for again with spin–orbit coupling, so its gap with that may be too wide."]}, "run_times": {"this_property": ["Our DFT code, r²SCAN DFPT permittivity and Born charges with their ground state (32 atoms, 32 k-points, further k-points of its own for the field's response): 36 s on 16 vCPUs (AMD EPYC).", "Our DFT code, RPA@r²SCAN dielectric matrix at one q-point with its ground state (32 atoms, 1 k-point, 1,915 empty bands, 150 eV screening cutoff): 79 s on 16 vCPUs (Intel Xeon).", "Our DFT code, DD-RSH-CAM single point (32 atoms, 3×3×3 k-mesh): 65 s on 16 vCPUs (Intel Xeon).", "Our DFT code, r²SCAN single point (32 atoms, 5×5×5 k-mesh): 13 s on 16 vCPUs (Intel Xeon).", "Our DFT code, HSE06 single point (32 atoms, 3×3×3 k-mesh): 46 s on 16 vCPUs (Intel Xeon).", "Our DFT code, r²SCAN single point with band energies (32 atoms, 4×4×4 k-mesh, bands at 4 k-points): 21 s on 4 vCPUs (Intel Xeon).", "Our DFT code, r²SCAN DFPT Γ-point phonons, permittivity and Born charges with their ground state (32 atoms, 32 k-points, further k-points of its own for the field's response): 2.2 min on 16 vCPUs (AMD EPYC).", "pydefect, finite-size charge corrections, 8 runs: 1 to 3 s each on 4 vCPUs, summing to 19 s.", "Our DFT code, DD-RSH-CAM single point of a supercell, 4 runs (1 k-point): from 2.9 min to 9.3 min (both of those: 63 atoms) on 4 vCPUs (Intel Xeon), summing to 22 min.", "Its runs, timed or not, include those on the perfect crystal, and the semilocal search for the defect's structures."]}}